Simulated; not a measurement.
{"formula": "CsKNa2Li12Si4O16", "space_group": "I4/m", "property": "band gap under pressure", "method": {"name": "r²SCAN, from cells of slightly less and more volume with the shape and atoms relaxed, at 0 K", "program": "dft", "known_error": "In our tests of r²SCAN on nine mostly stiff crystals without moments, the gap's dE/d ln V was on average 1.0 eV from the measured one and its dE/dP 7 meV per GPa, though a soft crystal's error per GPa can be many times that."}, "notes": ["The remaining notes are on the crystal's structure and ground state.", "The gap in r²SCAN is typically 20 to 30% too narrow, by our tests."], "structure": {"cell": {"a": 10.995, "c": 6.363}, "sites": [["Cs", "2a", 0, 0, 0], ["K", "2b", 0, 0, 0.5], ["Na", "4d", 0, 0.5, 0.25], ["Li", "8h", 0.0747, 0.289, 0], ["Li", "16i", 0.1135, 0.7572, 0.2585], ["Si", "8h", 0.2142, 0.5789, 0], ["O", "8h", 0.0979, 0.6716, 0], ["O", "8h", 0.1626, 0.4383, 0], ["O", "16i", 0.0956, 0.2058, 0.2846]], "relaxed_in": "r²SCAN", "starting_structure": "a calculated one from the Materials Project"}, "values": {"gap_slope_with_pressure_meV_per_GPa": 85.0, "gap_slope_with_log_volume_eV": -6.13, "least_direct_gap_slope_with_log_volume_eV": -6.18, "hydrostatic_bulk_modulus_GPa": 72.1}, "ground_state": {"method": "r²SCAN", "program": "dft", "energy_above_hull_meV_per_atom": 0, "band_gap_eV": 5.73, "magnetic_order": "none"}, "notes_on_the_results": {"notes": ["With 2% less and more volume (steps of 0.02 in ln V), and the shape and atoms relaxed, the pressure changes by +1.52 and −1.37 GPa, which is a bulk modulus of 72.1 GPa. Each 1% of volume changes a by 0.38% and c by 0.24%.", "The r²SCAN gap changes by +123 meV when squeezed and by −122 meV when stretched, so dE/d ln V is −6.13 eV and dE/dP is 85.0 meV per GPa.", "The least direct gap changes by +124 meV when squeezed and by −124 meV when stretched, so its dE/d ln V is −6.18 eV and its dE/dP is 85.7 meV per GPa."]}, "run_times": {"this_property": ["r²SCAN relaxation in a fixed cell, 5 runs (36 atoms, 96 k-points): from 12 s (1 step) to 27 s (6 steps) on 16 vCPUs (AMD EPYC), summing to 98 s.", "r²SCAN single point with band energies, 3 runs (36 atoms, bands at 36 k-points): from 10 s (32 k-points) to 12 s (24 k-points) on 16 vCPUs (AMD EPYC), summing to 32 s.", "Together these used 35 vCPU-minutes."]}}